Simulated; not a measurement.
{"formula": "ZrIrSn", "space_group": "P-62c", "property": "relaxed structure and ground state", "method": {"name": "vdW-DF-cx", "program": "VASP 6.6.1", "in_general": "The crystal is relaxed with density functional theory in VASP, a plane-wave PAW code, using vdW-DF-cx, a nonlocal van der Waals functional, with spin. DFT starts from a learned potential's guess (PET-MAD or PET-OMat) where that lies near the starting structure, and from the starting structure too where the guess goes far. A few collinear magnetic orders are tried wherever a moment survives, and the relaxation keeps the starting symmetry unless such an order lowers it. All this is at 0 K, for perfectly ordered crystals, without zero-point energy, spin–orbit coupling or a Hubbard U. VASP gives the energies, forces and stresses, and our own optimiser moves the atoms and the cell, with the stress corrected for the finite cutoff."}, "structure": {"cell": {"a": 7.327, "c": 7.305}, "sites": [["Zr", "6h", 0.0206, 0.4057, 0.25], ["Ir", "2b", 0, 0, 0.25], ["Ir", "4f", "1/3", "2/3", 0.5383], ["Sn", "6g", 0.7291, 0, 0]], "relaxed_in": "vdW-DF-cx", "starting_structure": "a calculated one from the Materials Project", "before_relaxation": {"space_group": "P-62c", "cell": {"a": 7.352, "c": 7.406}, "sites": [["Zr", "6h", 0.0189, 0.4045, 0.25], ["Ir", "2b", 0, 0, 0.25], ["Ir", "4f", "1/3", "2/3", 0.5385], ["Sn", "6g", 0.7296, 0, 0]]}}, "values": {"volume_Å3_per_atom": 18.87, "density_g_per_cm3": 11.8, "formation_energy_eV_per_atom": -0.777, "band_gap_eV": 0.0, "magnetic_order": "none"}, "notes_on_the_results": {"notes": ["Relaxed ZrIrSn: space group P-62c, 18 atoms in the primitive cell, 18.87 Å³ per atom, 11.80 g/cm³", "Neighbours: Zr has 5 Ir (2 at 2.83, 1 at 2.90 and 2 at 2.99 Å), 6 Sn (2 at 3.05, 2 at 3.08 and 2 at 3.22 Å) and 4 Zr (2 at 3.66 and 2 at 3.68 Å). Ir1 has 6 Sn at 2.70 Å and 3 Zr at 2.90 Å. Ir2 has 3 Sn at 2.71 Å, 6 Zr (3 at 2.83 and 3 at 2.99 Å) and 1 Ir at 3.09 Å. Sn has 4 Ir (2 at 2.70 and 2 at 2.71 Å) and 6 Zr (2 at 3.05, 2 at 3.08 and 2 at 3.22 Å). The shortest Sn–Sn distance is 3.44 Å.", "Formation energy: −0.777 eV per atom, from hcp Zr (space group P6_3/mmc), fcc Ir (space group Fm-3m) and white Sn (space group I4_1/amd; vdW-DF-cx puts this form 56 meV per atom lower than grey Sn).", "Magnetism: no moments. No lower state came from starting with parallel spins.", "Band gap (vdW-DF-cx): none, so it is a metal. The density of states at the Fermi level, averaged over about 0.1 eV, is 0.44 per eV per atom."]}, "run_times": {"this_calculation": ["The learned potential PET-MAD, first guess at the structure, which DFT may not use (18 atoms): 11 s on 4 vCPUs (AMD EPYC).", "VASP, vdW-DF-cx single point, 4 runs (18 atoms): from 93 s (5×5×5 k-mesh, light settings) to 4.0 min (6×6×6 k-mesh) on 32 vCPUs, summing to 11 min.", "The learned potential PET-OMat, finite-difference Hessian to precondition DFT's relaxation (18 atoms): 14 s on 4 vCPUs (AMD EPYC).", "VASP, vdW-DF-cx relaxation (18 atoms, 4×4×4 k-mesh, 4 steps): 6.2 min on 32 vCPUs (AMD EPYC).", "VASP, vdW-DF-cx single point with band energies (18 atoms, 162 k-points, bands at 60 k-points): 9.0 min on 32 vCPUs (AMD EPYC).", "Together these used 14 vCPU-hours."]}}